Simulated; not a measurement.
{"material": "amorphous Ho₀.₉Ge₀.₁O₁.₅₅ on monolayer WSe₂", "family": "amorphous insulators on monolayer channels", "design": {"channel": "WSe2", "host": "Ho", "guest": "Ge", "share": 0.1, "nitrogen": 0}, "what": "one periodic stack of amorphous Ho₀.₉Ge₀.₁O₁.₅₅ and monolayer WSe₂, with two interfaces", "formula": "Ho42W12Ge5H8O77Se24", "method": "A stack is periodic, with one perfect trigonal prismatic sheet of 12 formula units between the two faces of a film of the insulator. The film was melted and quenched alone by the learned potential PET-MAD, with every mass set to 25 u, and four hydrogens on each face, which extra anions balance (two H₂O in an oxide). Restraints kept it within 21 Å, the anions apart, and each hydrogen on an anion near its face. That potential, with D3's dispersion, laid the sheet on the film and set the stack's height. Then r²SCAN+rVV10 relaxed its atoms for up to about eight steps at Γ, and r²SCAN at one other k-point lined up the sheet and the film's middle by the potentials at their atoms. The insulator's edges are medians over 6 cells of the glass alone, which PET-MAD quenched and r²SCAN relaxed. They are from PBE0 with 1/ε∞ of exact exchange, in one snapshot of PET-MAD's zero-point and 300 K vibrations. The sheet is cut from the 2H crystal, as r²SCAN+rVV10 relaxes that. Its edges are the free sheet's in HSE06, each moved as spin–orbit coupling moves r²SCAN's. The code is our DFT code, but for the crystal, the spin–orbit shifts and the glass's ε∞, which are VASP's.", "check_against_measurements": {"summary": "This method failed its check, against 20 barriers for holes by photoemission on MoS₂ and WS₂ of one or more layers. A change of insulator was 1.31 eV off (root mean square), where 0.5 was allowed and predicting no change gives 1.28. The values were 1.0 eV off, and the worst, one each of TiO₂ and ZnO, 2.5 eV. Three changes of channel on silica were 0.95 eV off, against 0.57. Six conduction edges by internal photoemission were from 0.4 eV too low to 1.4 eV too high. These figures are from before hydrogen was tethered to the anions in the melt. The channel's gap, which the barrier for electrons subtracts, is unchecked, as are the density, the permittivity and the bonds.", "properties": {}}, "known_limit": "Where our DFT code holds a lanthanide's 4f shell in the core, it uses pslibrary's PAW files with an added f projector. That projector was set by agreement with VASP, so a repeat in VASP isn't wholly independent.", "caveats": ["The barriers rest on the dipoles of the film's faces, which the potential and the assumed amount of hydrogen set, and the standard errors leave that out. The potential feels no long-range field, and nothing keeps a film unpolarised. So a stack's barriers are for the film's middle, between faces whose own can differ by 2 eV. An insulator that is grown on a sheet may meet it quite differently, and its screening of the sheet's gap isn't included.", "A stack has a gap if r²SCAN gives it over 0.3 eV at its one k-point. The others are averaged in, and the mean is unsound if they are the majority.", "The learned potential treated Ho as Y. DFT has Ho with its 4f shell in the core, so the edges leave out any 4f levels.", "By our own rule, a cell is partly crystallised if its cations' strongest Bragg peak is over half a perfect crystal's. Glassy ones have 0.15 to 0.4 of it, and some lie between.", "The hybrid's gaps of these glasses can miss those of real films by about 2 eV either way. Silica's is 9.9 eV against a measured 8.9 (Afanas'ev and Stesmans, 2000).", "The quick quench leaves defects in some films, such as molecules of water, or silicon with under four anions."], "this_stack": {"electron_barrier_ev": 2.689, "hole_barrier_ev": 1.12, "r2scan_gap_at_one_k_point_ev": 1.645}, "mean_of_all_stacks": {"electron_barrier_ev": 2.484, "hole_barrier_ev": 1.325, "percent_with_a_gap": 100.0}, "partly_crystallised": false, "strongest_bragg_peak_of_the_cations": 0.288, "closest_pair_across_without_hydrogen": {"atoms": "Se–O", "angstrom": 3.15}, "hydrogens_on_no_anion": 0, "quench_ps": 15.0, "structure_from_learned_potential": {"lattice_angstrom": [[11.424, 0.0, 0.0], [-5.712, 9.894, 0.0], [0.0, 0.0, 24.475]], "sites_fractional": [["W", 0.1725, 0.6854, 0.0708], ["Se", 0.8389, 0.3473, 0.0017], ["Se", 0.8367, 0.3499, 0.1378], ["W", 0.339, 0.0163, 0.0702], ["Se", 0.007, 0.6828, 0.0004], ["Se", 0.0031, 0.6847, 0.1364], ["W", 0.1719, 0.1832, 0.07], ["Se", 0.8383, 0.8504, 0.0003], ["Se", 0.8406, 0.8491, 0.1343], ["W", 0.3383, 0.5142, 0.0712], ["Se", 0.0063, 0.1847, 0.0021], ["Se", 0.0047, 0.181, 0.1388], ["W", 0.505, 0.8499, 0.0707], ["Se", 0.1705, 0.5161, 0.0056], ["Se", 0.1712, 0.5168, 0.139], ["W", 0.5039, 0.3484, 0.0696], ["Se", 0.1749, 0.0186, 0.001], ["Se", 0.1709, 0.0152, 0.1371], ["W", 0.6714, 0.6821, 0.0682], ["Se", 0.3378, 0.3499, 0.0019], ["Se", 0.3388, 0.348, 0.1387], ["W", 0.8398, 0.0177, 0.0694], ["Se", 0.5015, 0.681, 0.0023], ["Se", 0.5062, 0.6823, 0.1376], ["W", 0.6716, 0.1832, 0.0703], ["Se", 0.3396, 0.85, 0.0027], ["Se", 0.339, 0.8503, 0.1385], ["W", 0.8387, 0.5154, 0.0682], ["Se", 0.5052, 0.1821, 0.0019], ["Se", 0.5048, 0.1831, 0.1381], ["W", 0.0071, 0.8512, 0.0676], ["Se", 0.6707, 0.5143, 0.0007], ["Se", 0.6733, 0.5166, 0.1355], ["W", 0.0032, 0.3475, 0.0714], ["Se", 0.6719, 0.0169, 0.0028], ["Se", 0.6729, 0.0162, 0.1381], ["Ho", 0.7536, 0.7619, 0.4156], ["Ho", 0.1345, 0.6686, 0.6035], ["Ho", 0.157, 0.3606, 0.8139], ["Ho", 0.7118, 0.4721, 0.6768], ["O", 0.4401, 0.2868, 0.3177], ["O", 0.8141, 0.6196, 0.4452], ["O", 0.3595, 0.5236, 0.7906], ["O", 0.7026, 0.7966, 0.2482], ["Ho", 0.3101, 0.2206, 0.6724], ["Ho", 0.0093, 0.5852, 0.7388], ["Ho", 0.3348, 0.9037, 0.7384], ["Ho", 0.5281, 0.3211, 0.5574], ["O", 0.8104, 0.6459, 0.7389], ["Ho", 0.272, 0.5411, 0.6975], ["O", 0.0997, 0.7395, 0.3954], ["O", 0.8538, 0.8711, 0.4973], ["O", 0.5703, 0.5564, 0.3704], ["Ho", 0.8529, 0.3325, 0.5942], ["Ho", 0.1212, 0.0236, 0.7985], ["O", 0.8711, 0.3646, 0.4348], ["O", 0.4841, 0.1418, 0.5103], ["O", 0.0168, 0.1879, 0.3098], ["O", 0.9259, 0.541, 0.8345], ["Ho", 0.8367, 0.9768, 0.3039], ["O", 0.943, 0.5298, 0.2553], ["O", 0.1228, 0.7943, 0.7788], ["Ho", 0.5122, 0.6483, 0.2988], ["O", 0.565, 0.1201, 0.4004], ["O", 0.0115, 0.7766, 0.584], ["O", 0.5242, 0.7254, 0.4525], ["Ho", 0.6149, 0.8574, 0.7047], ["O", 0.1784, 0.3188, 0.6717], ["O", 0.2984, 0.5013, 0.5093], ["O", 0.5467, 0.809, 0.5721], ["O", 0.0538, 0.1647, 0.7781], ["Ho", 0.4441, 0.5029, 0.4522], ["O", 0.8805, 0.6973, 0.3336], ["Ho", 0.2297, 0.2922, 0.3359], ["O", 0.407, 0.3861, 0.6079], ["O", 0.751, 0.2471, 0.8497], ["O", 0.6117, 0.5372, 0.256], ["O", 0.1741, 0.1659, 0.5265], ["O", 0.7096, 0.1267, 0.5599], ["O", 0.576, 0.8617, 0.885], ["Ho", 0.1662, 0.5749, 0.2897], ["O", 0.3825, 0.7585, 0.3129], ["Ho", 0.4477, 0.2185, 0.8026], ["O", 0.4659, 0.0056, 0.2487], ["O", 0.7258, 0.6304, 0.6206], ["Ho", 0.6484, 0.0308, 0.8239], ["O", 0.0895, 0.0411, 0.6409], ["Ho", 0.1951, 0.3487, 0.5766], ["Ho", 0.0692, 0.7416, 0.8627], ["O", 0.2794, 0.5777, 0.6084], ["O", 0.0008, 0.2144, 0.4326], ["O", 0.7467, 0.4083, 0.5378], ["Ho", 0.0439, 0.0599, 0.4528], ["O", 0.7028, 0.3872, 0.3427], ["Ge", 0.7689, 0.3954, 0.8214], ["O", 0.6264, 0.4178, 0.8301], ["O", 0.4936, 0.3309, 0.4306], ["O", 0.2999, 0.8543, 0.569], ["O", 0.3693, 0.122, 0.611], ["O", 0.2073, 0.7073, 0.6894], ["O", 0.5164, 0.9742, 0.6761], ["O", 0.583, 0.5349, 0.5253], ["Ho", 0.0985, 0.4251, 0.4585], ["Ho", 0.3813, 0.697, 0.85], ["Ho", 0.3717, 0.0969, 0.4293], ["O", 0.2581, 0.767, 0.88], ["O", 0.2891, 0.084, 0.7421], ["Ho", 0.6941, 0.2065, 0.476], ["O", 0.1703, 0.7806, 0.2737], ["Ho", 0.9044, 0.2511, 0.3646], ["Ho", 0.0907, 0.894, 0.3418], ["O", 0.7823, 0.3861, 0.7482], ["Ho", 0.5482, 0.5468, 0.769], ["O", 0.9273, 0.934, 0.3776], ["O", 0.5039, 0.632, 0.6917], ["O", 0.7008, 0.0165, 0.4606], ["Ho", 0.3741, 0.7211, 0.5173], ["O", 0.0503, 0.4721, 0.3577], ["O", 0.4603, 0.8302, 0.7783], ["Ho", 0.8987, 0.5442, 0.3859], ["O", 0.1983, 0.1039, 0.3872], ["Ho", 0.5499, 0.9056, 0.4004], ["O", 0.9497, 0.9171, 0.7353], ["Ge", 0.3418, 0.8823, 0.2895], ["O", 0.789, 0.9246, 0.643], ["Ge", 0.8431, 0.7881, 0.7806], ["Ge", 0.5611, 0.3973, 0.365], ["O", 0.22, 0.4898, 0.8862], ["Ho", 0.8104, 0.6263, 0.5319], ["Ho", 0.965, 0.1242, 0.6957], ["Ho", 0.4926, 0.027, 0.5917], ["O", 0.6816, 0.768, 0.7847], ["O", 0.1703, 0.9318, 0.4758], ["O", 0.0244, 0.3631, 0.5456], ["Ho", 0.8387, 0.6617, 0.2531], ["O", 0.1348, 0.6418, 0.4982], ["O", 0.1047, 0.4714, 0.7574], ["O", 0.986, 0.9037, 0.2608], ["O", 0.938, 0.8364, 0.8413], ["O", 0.872, 0.2327, 0.6649], ["O", 0.2824, 0.0218, 0.8562], ["O", 0.4991, 0.3609, 0.726], ["O", 0.2989, 0.4872, 0.2843], ["O", 0.3589, 0.8564, 0.4497], ["O", 0.5305, 0.0974, 0.7783], ["O", 0.3375, 0.9854, 0.3434], ["O", 0.6556, 0.825, 0.3508], ["O", 0.7523, 0.0456, 0.7494], ["Ge", 0.1819, 0.7878, 0.4581], ["Ho", 0.6872, 0.1795, 0.7072], ["Ho", 0.5685, 0.1589, 0.3133], ["O", 0.2617, 0.4179, 0.4035], ["O", 0.2761, 0.2475, 0.8411], ["Ho", 0.5226, 0.6069, 0.6005], ["Ho", 0.7424, 0.9552, 0.5418], ["O", 0.9286, 0.531, 0.6497], ["O", 0.7253, 0.0966, 0.3208], ["O", 0.6401, 0.2789, 0.6366], ["Ho", 0.9101, 0.8274, 0.6505], ["Ho", 0.1815, 0.9936, 0.5668], ["H", 0.6912, 0.8012, 0.2095], ["H", 0.8941, 0.4455, 0.2358], ["H", 0.5566, 0.4399, 0.2596], ["H", 0.0412, 0.9526, 0.2299], ["H", 0.3072, 0.9554, 0.868], ["H", 0.2857, 0.239, 0.8798], ["H", 0.1679, 0.4998, 0.9148], ["H", 0.6026, 0.871, 0.9227]]}, "structure_after_r2scan": {"lattice_angstrom": [[11.424, 0.0, 0.0], [-5.712, 9.894, 0.0], [0.0, 0.0, 24.475]], "sites_fractional": [["W", 0.1438, 0.7484, 0.0664], ["Se", 0.8082, 0.4121, 0.9968], ["Se", 0.8063, 0.413, 0.1338], ["W", 0.3085, 0.0789, 0.0663], ["Se", 0.977, 0.7469, 0.997], ["Se", 0.9741, 0.7463, 0.1333], ["W", 0.142, 0.2472, 0.0663], ["Se", 0.809, 0.9146, 0.9967], ["Se", 0.8101, 0.9163, 0.1321], ["W", 0.3073, 0.5777, 0.067], ["Se", 0.9767, 0.2489, 0.9974], ["Se", 0.9742, 0.2465, 0.1344], ["W", 0.4735, 0.9135, 0.0663], ["Se", 0.1415, 0.5805, 0.9991], ["Se", 0.1413, 0.58, 0.135], ["W", 0.4754, 0.4133, 0.0662], ["Se", 0.1433, 0.0814, 0.9975], ["Se", 0.1412, 0.0791, 0.1341], ["W", 0.6419, 0.7472, 0.065], ["Se", 0.309, 0.4128, 0.9984], ["Se", 0.3089, 0.4122, 0.1353], ["W", 0.8084, 0.0819, 0.0649], ["Se", 0.4705, 0.7442, 0.9986], ["Se", 0.4754, 0.7469, 0.1345], ["W", 0.6411, 0.2463, 0.0654], ["Se", 0.3085, 0.9137, 0.9973], ["Se", 0.309, 0.9138, 0.1356], ["W", 0.8079, 0.5792, 0.0646], ["Se", 0.474, 0.2462, 0.9975], ["Se", 0.4756, 0.2465, 0.1345], ["W", 0.9757, 0.914, 0.0648], ["Se", 0.6407, 0.5796, 0.9967], ["Se", 0.6433, 0.5817, 0.133], ["W", 0.974, 0.4133, 0.0664], ["Se", 0.6396, 0.079, 0.9971], ["Se", 0.6419, 0.0804, 0.1339], ["Ho", 0.7673, 0.7423, 0.4176], ["Ho", 0.1395, 0.6461, 0.6021], ["Ho", 0.1682, 0.3492, 0.8129], ["Ho", 0.722, 0.454, 0.6757], ["O", 0.4463, 0.272, 0.3191], ["O", 0.8266, 0.6008, 0.4485], ["O", 0.3682, 0.5118, 0.7909], ["O", 0.7154, 0.7764, 0.2512], ["Ho", 0.3157, 0.2021, 0.6713], ["Ho", 0.0186, 0.5679, 0.7364], ["Ho", 0.3435, 0.8878, 0.7351], ["Ho", 0.5352, 0.3015, 0.5585], ["O", 0.8366, 0.6356, 0.7337], ["Ho", 0.2803, 0.5257, 0.6961], ["O", 0.1086, 0.7185, 0.3952], ["O", 0.8634, 0.8554, 0.4983], ["O", 0.5786, 0.5383, 0.3737], ["Ho", 0.8598, 0.3126, 0.5943], ["Ho", 0.131, 0.0135, 0.7977], ["O", 0.8739, 0.3434, 0.4372], ["O", 0.4915, 0.1225, 0.5119], ["O", 0.0262, 0.1673, 0.3149], ["O", 0.9331, 0.5249, 0.8322], ["Ho", 0.8458, 0.9575, 0.3091], ["O", 0.9542, 0.5217, 0.2648], ["O", 0.138, 0.7744, 0.7772], ["Ho", 0.5255, 0.6309, 0.3033], ["O", 0.5696, 0.0968, 0.4031], ["O", 0.02, 0.7578, 0.5854], ["O", 0.527, 0.7033, 0.4538], ["Ho", 0.6248, 0.8408, 0.704], ["O", 0.1863, 0.3027, 0.671], ["O", 0.3059, 0.4827, 0.5107], ["O", 0.5563, 0.7886, 0.5719], ["O", 0.0641, 0.1533, 0.7768], ["Ho", 0.4517, 0.4846, 0.4546], ["O", 0.8801, 0.6821, 0.3405], ["Ho", 0.2397, 0.2741, 0.3387], ["O", 0.414, 0.3673, 0.6076], ["O", 0.7393, 0.2298, 0.8484], ["O", 0.6219, 0.5171, 0.2594], ["O", 0.1849, 0.1478, 0.5281], ["O", 0.7162, 0.1072, 0.5609], ["O", 0.5872, 0.8422, 0.8805], ["Ho", 0.1819, 0.5665, 0.3007], ["O", 0.3963, 0.7486, 0.3206], ["Ho", 0.4571, 0.2045, 0.7989], ["O", 0.4781, 0.9905, 0.253], ["O", 0.7324, 0.613, 0.6216], ["Ho", 0.6468, 0.0149, 0.8222], ["O", 0.0967, 0.0241, 0.64], ["Ho", 0.2042, 0.3312, 0.5773], ["Ho", 0.0798, 0.7256, 0.8585], ["O", 0.2904, 0.561, 0.6079], ["O", 0.0042, 0.1941, 0.4391], ["O", 0.7528, 0.3894, 0.5402], ["Ho", 0.0523, 0.0428, 0.4555], ["O", 0.7093, 0.3684, 0.3453], ["Ge", 0.7735, 0.3829, 0.8187], ["O", 0.6337, 0.4103, 0.8253], ["O", 0.498, 0.3093, 0.4326], ["O", 0.307, 0.8341, 0.5698], ["O", 0.3749, 0.1005, 0.6119], ["O", 0.2128, 0.6868, 0.6872], ["O", 0.5259, 0.9547, 0.6748], ["O", 0.5916, 0.5154, 0.5262], ["Ho", 0.1069, 0.4071, 0.4612], ["Ho", 0.3876, 0.6843, 0.8489], ["Ho", 0.3784, 0.0778, 0.4318], ["O", 0.2688, 0.7563, 0.8826], ["O", 0.2944, 0.067, 0.741], ["Ho", 0.6988, 0.183, 0.4775], ["O", 0.1824, 0.7644, 0.2768], ["Ho", 0.9155, 0.2308, 0.3698], ["Ho", 0.1004, 0.8798, 0.3464], ["O", 0.7886, 0.3679, 0.7461], ["Ho", 0.5514, 0.5289, 0.7668], ["O", 0.9374, 0.9181, 0.3814], ["O", 0.509, 0.6148, 0.6913], ["O", 0.7054, 0.9952, 0.4629], ["Ho", 0.3815, 0.7014, 0.5191], ["O", 0.0595, 0.4511, 0.3649], ["O", 0.464, 0.814, 0.7776], ["Ho", 0.905, 0.5229, 0.3889], ["O", 0.2055, 0.087, 0.3898], ["Ho", 0.5562, 0.8815, 0.403], ["O", 0.9634, 0.9053, 0.7342], ["Ge", 0.3521, 0.869, 0.2938], ["O", 0.7971, 0.906, 0.6446], ["Ge", 0.8572, 0.7703, 0.7774], ["Ge", 0.5664, 0.3777, 0.3675], ["O", 0.2193, 0.4786, 0.8855], ["Ho", 0.8168, 0.6044, 0.5345], ["Ho", 0.9752, 0.107, 0.6948], ["Ho", 0.4987, 0.0082, 0.5915], ["O", 0.6942, 0.7456, 0.78], ["O", 0.1783, 0.9116, 0.4762], ["O", 0.0356, 0.3517, 0.5484], ["Ho", 0.8457, 0.6462, 0.2605], ["O", 0.1419, 0.6222, 0.4989], ["O", 0.1141, 0.4554, 0.7562], ["O", 0.9946, 0.8846, 0.2663], ["O", 0.9517, 0.8204, 0.8383], ["O", 0.8764, 0.2096, 0.6644], ["O", 0.2889, 0.0105, 0.8555], ["O", 0.5046, 0.3431, 0.724], ["O", 0.3101, 0.4773, 0.2898], ["O", 0.367, 0.8357, 0.4512], ["O", 0.5313, 0.0773, 0.7739], ["O", 0.3431, 0.9724, 0.3463], ["O", 0.6666, 0.8054, 0.3541], ["O", 0.7548, 0.0267, 0.7507], ["Ge", 0.1905, 0.7678, 0.4583], ["Ho", 0.6934, 0.1598, 0.7057], ["Ho", 0.5817, 0.141, 0.3183], ["O", 0.2674, 0.3943, 0.4069], ["O", 0.289, 0.2367, 0.8371], ["Ho", 0.5304, 0.5875, 0.6008], ["Ho", 0.7499, 0.9367, 0.5428], ["O", 0.9349, 0.508, 0.6485], ["O", 0.7368, 0.079, 0.3251], ["O", 0.645, 0.2589, 0.6364], ["Ho", 0.918, 0.8093, 0.651], ["Ho", 0.1882, 0.9731, 0.5676], ["H", 0.7049, 0.7846, 0.2127], ["H", 0.8929, 0.4272, 0.2579], ["H", 0.565, 0.4206, 0.2655], ["H", 0.0506, 0.9351, 0.2359], ["H", 0.3139, 0.9443, 0.8673], ["H", 0.3002, 0.2244, 0.8754], ["H", 0.166, 0.4971, 0.9107], ["H", 0.6436, 0.8442, 0.9104]]}, "definitions": "The barrier for holes is the channel's valence edge less the insulator's, and that for electrons is the insulator's conduction edge less the channel's. By our own rule, the glass's valence edge passes over one filled level for every 20 anions, which in oxides usually puts it 0.2 to 0.7 eV under the highest, and with nitrogen can put it further. Its conduction edge passes over up to as many empty levels that are spread over fewer than ten atoms.", "run_times": ["r²SCAN and HSE06 on the channel in our DFT code, 2 runs (3 to 12 atoms): 24 to 45 s each on 16 vCPUs (AMD EPYC, Intel Xeon).", "melt, quench and vibrations of the glass with PET-MAD, 6 runs (102 atoms): 1,863 to 2,447 s each on 4 vCPUs (AMD EPYC).", "r²SCAN relaxation of the glass in our DFT code, 6 runs (102 atoms): 233 to 535 s each on 16 vCPUs (AMD EPYC, Intel Xeon).", "levels of the glass in our DFT code, once with HSE06 and twice with dielectric-dependent PBE0, 6 runs (102 atoms): 219 to 376 s each on 16 vCPUs (AMD EPYC).", "melt and quench of the film with PET-MAD, 16 runs (132 atoms): 800 to 4,768 s each on 4 vCPUs (AMD EPYC, Intel Xeon).", "relaxation of the sheet on the film with PET-MAD and D3, 16 runs (168 atoms): 391 to 791 s each on 4 vCPUs (AMD EPYC).", "r²SCAN+rVV10 relaxation of the stack in our DFT code, 16 runs (168 atoms): 92 to 549 s each on 16 vCPUs (AMD EPYC, Intel Xeon)."]}